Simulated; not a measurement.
{"property": "hyperfine couplings of a paramagnetic defect, as ESR and ENDOR would see them", "host": "polar orthorhombic HfO₂", "formula": "HfO2", "defect": "Si on a site of Hf", "symbol": "Si_Hf", "charge": 1, "spin_S": "1/2", "method": "Every coupling is calculated by DFT, and not measured, in the plane-wave PAW program VASP 6.6.1 (a patched build), with the tensors as in Szász, Hornos, Marsman and Gali (Phys. Rev. B 88, 075202). Each is under its method's name: the screened hybrid HSE06; DD-PBE0, an unscreened hybrid with a share of 1/ε∞ = 0.212 of exact exchange (with ε∞ from r²SCAN in our DFT code); the meta-GGA r²SCAN; or the GGA PBEsol. With less exact exchange a trapped carrier tends to spread further. The cell has 144 sites, on r²SCAN's lattice from our DFT code, with the Γ point alone, a cutoff of 400 eV and the PAW files Hf_sv, O and Si_GW. The starting structure and the spin came from an earlier search over sites, shapes and spins, in r²SCAN and HSE06 in our DFT code. HSE06 relaxed it at that spin, aiming at forces under 0.05 eV/Å. Each method was then made self-consistent at that one structure and spin, from HSE06's orbitals. The contact term includes VASP's perturbative term for the core's polarisation at O, which VASP finds with a GGA's potential in every method. It leaves out the frozen core's polarisation at Hf and Si. No quadrupole coupling is given for Hf, as the field gradient there depends too much on the PAW file or on spin–orbit coupling. The calculation is scalar-relativistic, with no spin–orbit coupling, and so has no g shift and no orbital term. It has no vibrations either. Nuclear spins, moments and abundances are from EasySpin's table, after Stone (IAEA INDC(NDS)-0658 and 0650).", "lab_check": "For nuclei other than transition-metal guests' own, the method passed its check against 73 measured couplings of 45 centres: HSE06's median error in a coupling's size was 7%, with 65 within 30%. DD-PBE0's was 7%, r²SCAN's 10% and PBEsol's 19%. HSE06's median error in 16 measured quadrupole couplings' sizes was 8%, and 58 of 71 centres had the point group of their source's model. Signs weren't checked, and many of the measured values were read from abstracts or from others' tables. Another 8 measured centres have no finished calculation.", "known_error": "In tests in HSE06 on a few centres, the largest coupling of the atom with the most spin changed by up to 7% in a cell twice as large (5 centres, in SiC, AlN, Si₃N₄ and HfO₂), by up to 3% with a higher cutoff and finer grids (9 centres), and by under 1% when relaxed further (10). In the first two of those tests, weaker couplings changed by up to 11% and 6%. All of those were at the Γ point. For five more centres in smaller cells of InGaZnO₄, In₂O₃ and ZnO, three of them at a mean-value point, the higher cutoff and finer grids changed none by over 4%. In narrower gaps the spin reaches further, and the errors are larger: for Se⁺ in Si, in PBEsol, 512 sites on a mesh changed the nearest Si's coupling by about 20%, and a weaker one by over a factor of two. Each PAW file was tested on a few small radicals or free ions, against all-electron X2C in PySCF in the same functional, with the coupling's operator by our own code. Each isotope below has VASP's error in a for the worst test with s-like spin, and for the worst with pure p or d spin, whose a comes from polarisation alone, where there was such a test. Those errors are percentages of the all-electron HSE06 value, and a positive one lies on the side away from zero. With p or d spin, much of r²SCAN's and PBEsol's difference from HSE06 in a is this error in the core's treatment, so b and the atoms' spins compare the functionals more fairly. The field gradients weren't tested in that way. Quadrupole couplings of B, Zn, Ga, Ge and In may be somewhat off. Searching 61 defects again, with three times the random moves, found a lower state at 7 of their 183 stable charges (4%).", "definitions": "Couplings are for H = S·A·I, with the state's whole spin S, and include the sign of the isotope's magnetic moment. The isotropic part a is the contact term. The axial part b is half of the dipolar principal value of largest size, so an axial tensor has a + 2b along its axis and a − b across it. At g = 2, 28.0 MHz splits a line by 1 mT. Vzz is the electric field gradient's principal value of largest size, and η is |Vxx − Vyy|/|Vzz|. In the methods other than HSE06, b and Vzz are from the principal values whose axes lie nearest to HSE06's. An atom's spin is the net spin, in electrons, of all the space that is nearer to it than to any other atom, so a vacancy's is shared among its neighbours. The parts by angular momentum are those within its PAW sphere, which misses much of a diffuse orbital and can take in some of a neighbour's. Places are in Å from the defect's middle. They and the axes are in the Cartesian frame of the primitive cell below. A small v is a vacancy.", "notes": ["In the search for starts this host's cell held electrons even around isovalent Zr, so a weakly held electron may be partly the host's own."], "structure_in_HSE06": {"in_words": "One Si lies 0.42 Å from a 7-fold site of Hf, with 6 O at 1.78 to 1.87 Å.", "atoms_as_element_x_y_z_spin": ["Si 0.00 0.00 0.00 -0.01", "O 0.88 -1.24 -0.92 0.73", "O 1.39 0.89 0.71 0.00", "O -0.23 -1.01 1.48 0.00", "O -1.02 1.17 0.95 0.00", "O -0.53 1.12 -1.40 0.00", "O -1.33 -1.03 -0.82 0.24"]}, "spin_on_all_atoms_by_element": {"HSE06": {"Hf": -0.01, "O": 1.02, "Si": -0.01}, "DD-PBE0": {"Hf": -0.01, "O": 1.02, "Si": -0.01}, "r²SCAN": {"Hf": -0.01, "O": 1.03, "Si": -0.01}, "PBEsol": {"Hf": -0.01, "O": 1.02, "Si": -0.01}}, "isotopes": {"²⁹Si": {"I": "1/2", "γ/2π_MHz/T": -8.465, "natural_abundance_percent": 4.6832, "tests_on_radicals": {"with s-like spin": {"all_electron_a_in_HSE06_MHz": -416, "VASP's_error_percent": {"HSE06": 1, "r²SCAN": -5, "PBEsol": 2}}, "with pure p spin": {"all_electron_a_in_HSE06_MHz": -145, "VASP's_error_percent": {"HSE06": 3, "r²SCAN": -15, "PBEsol": 8}}, "VASP's_error_in_b_in_HSE06_percent": -1}}, "¹⁷O": {"I": "5/2", "γ/2π_MHz/T": -5.774, "Q_barn": -0.0256, "natural_abundance_percent": 0.038, "tests_on_radicals": {"with s-like spin": {"all_electron_a_in_HSE06_MHz": -275, "VASP's_error_percent": {"HSE06": 3, "r²SCAN": 15, "PBEsol": 6}}, "with pure p spin": {"all_electron_a_in_HSE06_MHz": -58.8, "VASP's_error_percent": {"HSE06": 5, "r²SCAN": 69, "PBEsol": 19}}, "VASP's_error_in_b_in_HSE06_percent": 2}}, "¹⁷⁷Hf": {"I": "7/2", "γ/2π_MHz/T": 1.728, "Q_barn": 3.37, "natural_abundance_percent": 18.6, "tests_on_radicals": {"with pure d spin": "none", "with s-like spin": {"all_electron_a_in_HSE06_MHz": 511, "VASP's_error_percent": {"HSE06": 10, "r²SCAN": 10, "PBEsol": 12}}, "VASP's_error_in_b_in_HSE06_percent": -7}}}, "about_the_shells": "No symmetry was imposed on the runs. The approximate point group has those of the crystal's operations that keep the nearby atoms within 0.07 Å (0.2 Å in a flexible network, if its bonds match), and the main spins and their couplings within 15%, in HSE06 or on a mesh if one was run. Spins and tensors are averaged over it, since the supercell and its k-point often have less symmetry than the defect. Where they split like nuclei by more than that, the group found is too low. A shell is the nuclei of one element that lie about as far from the defect's middle and whose principal values match within about 5% of the largest, by symmetry or by chance. Its values are their mean, and its place, neighbours and axis are those of one of them. Only the defect's own atoms, those with the most spin and the most strongly coupled are given, and none that lies nearly as close to the defect's image in the next cell. The values are for one frozen structure, whose spin can be gathered on fewer atoms than ESR finds. A real centre that hops or tunnels between like distortions shows their average, and one on another of the host's sites may differ.", "approximate_point_group": "C1", "shells": [{"nucleus": "²⁹Si", "count": 1, "role": "the defect's own", "place_Å": "0.00 0.00 0.00", "from_the_nearest_atom_with_the_most_spin_Å": 1.78, "neighbours": "6 O at 1.78 to 1.87 Å", "spin_on_each_atom": {"HSE06": -0.013, "DD-PBE0": -0.013, "r²SCAN": -0.013, "PBEsol": -0.009}, "spin_in_its_sphere_in_HSE06": {"s": -0.004, "p": -0.008, "d": -0.003}, "isotropic_a_MHz": {"HSE06": 32.2, "DD-PBE0": 31.2, "r²SCAN": 29.9, "PBEsol": 26.5}, "axial_b_MHz": {"HSE06": -0.59, "DD-PBE0": -0.58, "r²SCAN": -0.43, "PBEsol": -0.49}, "principal_values_in_HSE06_MHz": [33.2, 32.4, 31.0], "axis_of_b_in_HSE06": "-0.66 0.72 0.24"}, {"nucleus": "¹⁷O", "count": 1, "role": "the one with the most spin in HSE06", "place_Å": "0.88 -1.24 -0.92", "neighbours": "1 Si at 1.78 Å and 2 Hf at 2.48 to 2.72 Å", "spin_on_each_atom": {"HSE06": 0.726, "DD-PBE0": 0.709, "r²SCAN": 0.674, "PBEsol": 0.59}, "spin_in_its_sphere_in_HSE06": {"s": 0.012, "p": 0.604}, "isotropic_a_MHz": {"HSE06": -50.9, "DD-PBE0": -46.8, "r²SCAN": -90.3, "PBEsol": -29.4}, "core's_part_of_a_in_HSE06_MHz": 97.4, "axial_b_MHz": {"HSE06": -113, "DD-PBE0": -111, "r²SCAN": -106, "PBEsol": -90.6}, "principal_values_in_HSE06_MHz": [-278, 62.8, 62.3], "axis_of_b_in_HSE06": "0.94 0.33 0.00", "quadrupole_coupling_eQVzz/h_MHz": {"HSE06": -11.1, "DD-PBE0": -10.7, "r²SCAN": -9.91, "PBEsol": -8.01}, "η_in_HSE06": 0.78}, {"nucleus": "¹⁷O", "count": 1, "place_Å": "-1.33 -1.03 -0.82", "from_the_nearest_atom_with_the_most_spin_Å": 2.23, "neighbours": "1 Si at 1.87 Å and 2 Hf at 2.10 to 2.23 Å", "spin_on_each_atom": {"HSE06": 0.241, "DD-PBE0": 0.251, "r²SCAN": 0.263, "PBEsol": 0.285}, "spin_in_its_sphere_in_HSE06": {"s": 0.008, "p": 0.21}, "isotropic_a_MHz": {"HSE06": -49.4, "DD-PBE0": -47.2, "r²SCAN": -59.5, "PBEsol": -35.6}, "core's_part_of_a_in_HSE06_MHz": 34.7, "axial_b_MHz": {"HSE06": -40.9, "DD-PBE0": -42.2, "r²SCAN": -43.8, "PBEsol": -45.4}, "principal_values_in_HSE06_MHz": [-131, -8.82, -8.2], "axis_of_b_in_HSE06": "0.93 -0.31 -0.17", "quadrupole_coupling_eQVzz/h_MHz": {"HSE06": -3.2, "DD-PBE0": -3.25, "r²SCAN": -3.25, "PBEsol": -3.36}, "η_in_HSE06": 0.58}, {"nucleus": "¹⁷O", "count": 1, "place_Å": "3.71 -1.08 -1.01", "from_the_nearest_atom_with_the_most_spin_Å": 2.84, "neighbours": "3 Hf at 2.00 to 2.22 Å", "spin_on_each_atom": {"HSE06": 0.026, "DD-PBE0": 0.027, "r²SCAN": 0.033, "PBEsol": 0.043}, "spin_in_its_sphere_in_HSE06": {"s": 0.001, "p": 0.023}, "isotropic_a_MHz": {"HSE06": -5.5, "DD-PBE0": -5.24, "r²SCAN": -7.27, "PBEsol": -4.05}, "core's_part_of_a_in_HSE06_MHz": 3.81, "axial_b_MHz": {"HSE06": -4.74, "DD-PBE0": -4.92, "r²SCAN": -5.92, "PBEsol": -6.91}, "principal_values_in_HSE06_MHz": [-15.0, -0.81, -0.71], "axis_of_b_in_HSE06": "0.99 -0.14 -0.07", "quadrupole_coupling_eQVzz/h_MHz": {"HSE06": 1.81, "DD-PBE0": 1.77, "r²SCAN": 1.66, "PBEsol": 1.57}, "η_in_HSE06": 0.4}, {"nucleus": "¹⁷⁷Hf", "count": 1, "place_Å": "-2.33 -2.78 -0.24", "from_the_nearest_atom_with_the_most_spin_Å": 3.62, "neighbours": "7 O at 2.10 to 2.24 Å", "spin_on_each_atom": {"HSE06": -0.001, "DD-PBE0": -0.001, "r²SCAN": -0.001, "PBEsol": 0.0}, "spin_in_its_sphere_in_HSE06": {"d": -0.001}, "isotropic_a_MHz": {"HSE06": -7.67, "DD-PBE0": -7.76, "r²SCAN": -9.26, "PBEsol": -8.92}, "axial_b_MHz": {"HSE06": 0.23, "DD-PBE0": 0.23, "r²SCAN": 0.21, "PBEsol": 0.19}, "principal_values_in_HSE06_MHz": [-8.08, -7.72, -7.21], "axis_of_b_in_HSE06": "-0.50 0.87 0.01"}, {"nucleus": "¹⁷⁷Hf", "count": 1, "place_Å": "-1.91 -0.08 -2.75", "from_the_nearest_atom_with_the_most_spin_Å": 3.54, "neighbours": "7 O at 2.04 to 2.32 Å", "spin_on_each_atom": {"HSE06": -0.001, "DD-PBE0": -0.001, "r²SCAN": -0.002, "PBEsol": -0.001}, "spin_in_its_sphere_in_HSE06": {"d": -0.001}, "isotropic_a_MHz": {"HSE06": -5.17, "DD-PBE0": -5.2, "r²SCAN": -6.16, "PBEsol": -6.02}, "axial_b_MHz": {"HSE06": 0.15, "DD-PBE0": 0.16, "r²SCAN": 0.14, "PBEsol": 0.15}, "principal_values_in_HSE06_MHz": [-5.43, -5.21, -4.86], "axis_of_b_in_HSE06": "-0.48 -0.08 0.87"}, {"nucleus": "¹⁷⁷Hf", "count": 1, "place_Å": "3.01 -2.76 -0.19", "from_the_nearest_atom_with_the_most_spin_Å": 2.72, "neighbours": "7 O at 2.00 to 2.72 Å", "spin_on_each_atom": {"HSE06": -0.002, "DD-PBE0": -0.002, "r²SCAN": -0.003, "PBEsol": -0.002}, "spin_in_its_sphere_in_HSE06": {"d": -0.002}, "isotropic_a_MHz": {"HSE06": -4.92, "DD-PBE0": -4.89, "r²SCAN": -5.2, "PBEsol": -4.6}, "axial_b_MHz": {"HSE06": 0.21, "DD-PBE0": 0.21, "r²SCAN": 0.19, "PBEsol": 0.2}, "principal_values_in_HSE06_MHz": [-5.21, -5.05, -4.51], "axis_of_b_in_HSE06": "0.87 -0.03 0.49"}, {"nucleus": "¹⁷⁷Hf", "count": 1, "place_Å": "0.61 -2.76 -2.87", "from_the_nearest_atom_with_the_most_spin_Å": 2.48, "neighbours": "7 O at 2.01 to 2.48 Å", "spin_on_each_atom": {"HSE06": -0.004, "DD-PBE0": -0.004, "r²SCAN": -0.004, "PBEsol": -0.003}, "spin_in_its_sphere_in_HSE06": {"d": -0.003}, "isotropic_a_MHz": {"HSE06": -4.1, "DD-PBE0": -3.88, "r²SCAN": -4.04, "PBEsol": -3.33}, "axial_b_MHz": {"HSE06": 0.15, "DD-PBE0": 0.17, "r²SCAN": 0.13, "PBEsol": 0.26}, "principal_values_in_HSE06_MHz": [-4.33, -4.18, -3.8], "axis_of_b_in_HSE06": "-0.01 0.51 0.86"}], "agreement_between_methods": {"about": "Each is against HSE06. The overlap is 1 − Σ|s − s′|/Σ(|s| + |s′|) over all atoms, and is 1 where their spins are the same. The counts and the mean are over the shells above that have a principal value of 5 MHz or more in HSE06, and the mean is of the changes' sizes, in the principal value whose axis lies nearest to that of HSE06's largest. DD-PBE0 has nearly HSE06's share of exact exchange in this host, so their agreement is little test.", "DD-PBE0": {"overlap_of_the_atoms'_spins": 0.98, "shells_with_the_same_sign_of_a": "7 of 7", "same_strongest_shell": true, "mean_change_in_the_largest_principal_value_percent": 1}, "r²SCAN": {"overlap_of_the_atoms'_spins": 0.95, "shells_with_the_same_sign_of_a": "7 of 7", "same_strongest_shell": true, "mean_change_in_the_largest_principal_value_percent": 14}, "PBEsol": {"overlap_of_the_atoms'_spins": 0.87, "shells_with_the_same_sign_of_a": "7 of 7", "same_strongest_shell": true, "mean_change_in_the_largest_principal_value_percent": 15}}, "host_crystal": {"space_group": "Pca2_1", "primitive_cell_Å": ["0.0000 5.0301 0.0000", "0.0000 0.0000 5.0588", "5.2461 0.0000 0.0000"], "supercell_matrix": [[-2, 1, -1], [1, -2, -1], [-1, -2, 1]], "nearest_image_Å": 12.4}, "run_times": ["a rough start in PBEsol or PBEsol+U, an HSE06 relaxation, and the couplings in HSE06 and then in the three other methods, in VASP (144 atoms): 5,770 s on 16 vCPUs (AMD EPYC)."]}